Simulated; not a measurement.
{"formula": "TiNbMn4", "space_group": "R3m", "property": "electric field gradients and quadrupole couplings", "method": {"name": "r²SCAN", "program": "dft", "known_error": "In our tests on 74 crystals, none a known magnet or with a U, 83 quadrupole couplings lay typically 10% from the measured ones, but small ones can be far off, and in four salts with nearly degenerate d orbitals Fe's Mössbauer splittings were mostly 1.6 to 3 times too large."}, "notes": ["The gradients are for atoms at rest. Vzz is the tensor's principal value of largest size. A coupling is the size of eQVzz/h, for the isotope's tabulated quadrupole moment Q (Stone, IAEA, INDC(NDS)-0833, 2021). A site's number counts its element's sites in the structure's order.", "The gradients are those of the magnetic state, whose order, uneven filling of the orbitals or slight distortion can give a site a gradient or an asymmetry that the structure's symmetry forbids. Where it makes a site's atoms differ, the largest is given. An NQR line leaves out the hyperfine field of that order, which would split it.", "The remaining notes are on the crystal's structure and ground state.", "r²SCAN can give a metal moments that are too large, or that the real one lacks, and can choose the wrong order."], "caution": "Some of these results are doubtful; see the notes after them.", "values": {"sites": {"Ti": {"Vzz_1e21_V_per_m2": -1.31, "asymmetry": 0.0, "isotope": "49Ti", "quadrupole_coupling_size_MHz": 7.8, "highest_NQR_line_MHz": 1.67}, "Nb": {"Vzz_1e21_V_per_m2": -2.21, "asymmetry": 0.0, "Vzz_axis": "along c (towards a neighbouring Ti)", "isotope": "93Nb", "quadrupole_coupling_size_MHz": 17.1, "highest_NQR_line_MHz": 2.86}, "Mn1": {"Vzz_1e21_V_per_m2": -1.28, "asymmetry": 0.0, "isotope": "55Mn", "quadrupole_coupling_size_MHz": 10.2, "highest_NQR_line_MHz": 3.06}, "Mn2": {"Vzz_1e21_V_per_m2": -2.77, "asymmetry": 0.04, "isotope": "55Mn", "quadrupole_coupling_size_MHz": 22.1, "highest_NQR_line_MHz": 6.64}}}, "structure": {"cell": {"a": 5.013, "c": 11.648}, "sites": [["Ti", "3a", 0, 0, 0], ["Nb", "3a", 0, 0, 0.2528], ["Mn", "3a", 0, 0, 0.6276], ["Mn", "9b", 0.1669, 0.8331, 0.4606]], "relaxed_in": "r²SCAN", "starting_structure": "a calculated one from the Alexandria database"}, "ground_state": {"method": "r²SCAN", "program": "dft", "energy_above_hull_meV_per_atom": 29, "magnetic_order": "ferrimagnetic", "kind_of_order_is_decided_in_this_method": false}, "notes_on_the_results": {"notes": ["By Löwdin's projections, Nb's d orbitals hold 4.49 electrons, and dxy + dx²−y² − (dxz + dyz)/2 − dz² is −0.04, with z along the axis of Vzz. These counts move charge from anions to cations, so they compare only between sites with like neighbours, and to about 0.03 electron. A positive imbalance makes Vzz more positive, but uneven p orbitals, which aren't counted, often outweigh it.", "At Ti, Mn1 and Mn2, a coarser mesh of k-points may change the gradient by up to a quarter, or by 0.04 × 10²¹ V/m² where it is small.", "The remaining notes are on the crystal's structure and ground state.", "The crystal's relaxation began in space group F-43m with 6 atoms in the primitive cell, and didn't keep that symmetry.", "The magnetic order is undecided, since the lowest states are too close to rank with confidence."]}, "run_times": {"this_property": ["r²SCAN single point with electric field gradients, 2 runs (6 atoms, spin-polarised): 51 s (13×13×13 k-mesh) and 82 s (17×17×17 k-mesh) on 16 vCPUs (AMD EPYC).", "r²SCAN single point (6 atoms, 10×10×10 k-mesh, spin-polarised): 92 s on 4 vCPUs (AMD EPYC).", "Together these used 42 vCPU-minutes."]}}